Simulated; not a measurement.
{"material": "amorphous Sc₀.₉Al₀.₁O₁.₅ on GaAs", "family": "amorphous insulators on silicon, germanium and other cubic channels", "design": {"channel": "GaAs", "host": "Sc", "guest": "Al", "share": 0.1, "nitrogen": 0}, "what": "one periodic stack of amorphous Sc₀.₉Al₀.₁O₁.₅ and GaAs(001), with two interfaces", "formula": "Al5Ga48Sc49As40O93", "method": "A stack is periodic, with two abrupt interfaces on GaAs(001), and has no native oxide, interlayer, hydrogen or fixed charge. Both of the channel's faces end in Ga. The insulator has just enough extra anions to take the electrons of the faces' cut bonds. The insulator was melted and quenched between the faces by the learned potential PET-MAD, with every mass set to 25 u, under restraints that keep the channel whole, its back bonds free of anions, the anions apart and the film unpolarised. Then r²SCAN relaxed it for up to about eight steps at one k-point, with the channel's inner planes held, and lined up the two sides by the potentials at their atoms. The insulator's edges are medians over 6 cells of the glass alone, which PET-MAD quenched and r²SCAN relaxed. They are from PBE0 with 1/ε∞ of exact exchange, in one snapshot of PET-MAD's zero-point and 300 K vibrations. The channel's edges are HSE06's at r²SCAN's lattice, with the valence edge raised as spin–orbit coupling raises r²SCAN's. The code is our DFT code, but for the channel's lattice and spin–orbit shift and the glass's ε∞, which are VASP's.", "check_against_measurements": {"summary": "This method failed its check, against internal photoemission from one group on 12 channels and photoemission from seven groups on silicon. Between channels, a change in the insulator's conduction edge over the channel's valence edge was 0.68 eV off (root mean square), where 0.5 was allowed and predicting no change gives 0.70. A change of insulator was 0.69 eV off for electrons, against 0.64, and 0.87 for holes, against 0.92. Without silica, both were about twice as far off as predicting no change. Against internal photoemission, the conduction edges of insulators other than silica lay 0.5 eV too low on silicon, on average, and 0.5 eV too high on germanium. Barriers for holes were 0.7 eV too high on average, and Al₂O₃'s and HfO₂'s on silicon 0.9 to 2.3 eV too high. Nine of the alloy channels weren't compared, SiGe among them. The channel's gap, which the barrier for electrons subtracts, is unchecked, as are the density, the permittivity and the bonds.", "properties": {}}, "caveats": ["The potential feels no long-range field, and it sets where the ions near the interface end up, and so the interface's dipole. Melting eight pairs again in r²SCAN moved their mean barriers by up to 0.7 eV, and the standard errors leave that out.", "A stack has a gap if r²SCAN gives it over 0.3 eV at its one k-point. The others are averaged in, and the mean is unsound if they are the majority.", "By our own rule, a cell is partly crystallised if its cations' strongest Bragg peak is over half a perfect crystal's. Glassy ones have 0.15 to 0.4 of it, and some lie between.", "The hybrid's gaps of these glasses can miss those of real films by about 2 eV either way. Silica's is 9.9 eV against a measured 8.9 (Afanas'ev and Stesmans, 2000)."], "this_stack": {"electron_barrier_ev": 2.24, "hole_barrier_ev": 2.488, "r2scan_gap_at_one_k_point_ev": 1.822}, "mean_of_all_stacks": {"electron_barrier_ev": 2.293, "hole_barrier_ev": 2.436, "percent_with_a_gap": 90.0}, "partly_crystallised": false, "strongest_bragg_peak_of_the_cations": 0.195, "mean_atom_of_the_channel_faces": {"bonds_to_insulator_anions": 2.0, "bonds_to_insulator_cations": 0.125, "bonds_along_the_face": 0.0, "share_with_under_four_bonds": 0.0}, "largest_force_left_ev_angstrom": 0.111, "quench_ps": 13.8, "structure_from_learned_potential": {"lattice_angstrom": [[11.336, 0.0, 0.0], [0.0, 11.336, 0.0], [0.0, 0.0, 31.908]], "sites_fractional": [["Ga", 0.0284, 0.013, 0.4401], ["Ga", 0.2282, 0.2408, 0.4434], ["Ga", 0.9804, 0.4924, 0.4475], ["Ga", 0.2728, 0.765, 0.4445], ["Ga", 0.4777, 0.9916, 0.4398], ["Ga", 0.7662, 0.2705, 0.4519], ["Ga", 0.5335, 0.5212, 0.4506], ["Ga", 0.7415, 0.7404, 0.4447], ["As", 0.1185, 0.3814, 0.4019], ["As", 0.3736, 0.1359, 0.3978], ["As", 0.1341, 0.8724, 0.3967], ["As", 0.3827, 0.619, 0.4047], ["As", 0.6338, 0.3793, 0.4023], ["As", 0.8749, 0.1288, 0.405], ["As", 0.6289, 0.8807, 0.4016], ["As", 0.8759, 0.6278, 0.4], ["Ga", 0.9975, 0.2511, 0.357], ["Ga", 0.2528, 0.0028, 0.3536], ["Ga", 0.0027, 0.752, 0.3545], ["Ga", 0.2526, 0.5019, 0.3577], ["Ga", 0.5063, 0.2561, 0.3553], ["Ga", 0.7534, 0.0046, 0.357], ["Ga", 0.5011, 0.7495, 0.3575], ["Ga", 0.7516, 0.5014, 0.3548], ["As", 0.125, 0.125, 0.3109], ["As", 0.375, 0.375, 0.3109], ["As", 0.125, 0.625, 0.3109], ["As", 0.375, 0.875, 0.3109], ["As", 0.625, 0.125, 0.3109], ["As", 0.875, 0.375, 0.3109], ["As", 0.625, 0.625, 0.3109], ["As", 0.875, 0.875, 0.3109], ["Ga", 0.0, 0.0, 0.2665], ["Ga", 0.25, 0.25, 0.2665], ["Ga", 0.0, 0.5, 0.2665], ["Ga", 0.25, 0.75, 0.2665], ["Ga", 0.5, 0.0, 0.2665], ["Ga", 0.75, 0.25, 0.2665], ["Ga", 0.5, 0.5, 0.2665], ["Ga", 0.75, 0.75, 0.2665], ["As", 0.125, 0.375, 0.2221], ["As", 0.375, 0.125, 0.2221], ["As", 0.125, 0.875, 0.2221], ["As", 0.375, 0.625, 0.2221], ["As", 0.625, 0.375, 0.2221], ["As", 0.875, 0.125, 0.2221], ["As", 0.625, 0.875, 0.2221], ["As", 0.875, 0.625, 0.2221], ["Ga", 0.0, 0.25, 0.1776], ["Ga", 0.25, 0.0, 0.1776], ["Ga", 0.0, 0.75, 0.1776], ["Ga", 0.25, 0.5, 0.1776], ["Ga", 0.5, 0.25, 0.1776], ["Ga", 0.75, 0.0, 0.1776], ["Ga", 0.5, 0.75, 0.1776], ["Ga", 0.75, 0.5, 0.1776], ["As", 0.125, 0.125, 0.1332], ["As", 0.375, 0.375, 0.1332], ["As", 0.125, 0.625, 0.1332], ["As", 0.375, 0.875, 0.1332], ["As", 0.625, 0.125, 0.1332], ["As", 0.875, 0.375, 0.1332], ["As", 0.625, 0.625, 0.1332], ["As", 0.875, 0.875, 0.1332], ["Ga", 0.0007, 0.9999, 0.0895], ["Ga", 0.2498, 0.2567, 0.0867], ["Ga", 0.0045, 0.4994, 0.0859], ["Ga", 0.2483, 0.753, 0.0892], ["Ga", 0.5036, 0.0045, 0.0858], ["Ga", 0.7512, 0.2499, 0.0882], ["Ga", 0.5, 0.4981, 0.0894], ["Ga", 0.7488, 0.7549, 0.0861], ["As", 0.1329, 0.3823, 0.0379], ["As", 0.3898, 0.1491, 0.041], ["As", 0.1314, 0.8842, 0.0435], ["As", 0.3703, 0.6238, 0.0469], ["As", 0.6304, 0.3807, 0.0439], ["As", 0.8799, 0.1243, 0.0445], ["As", 0.6293, 0.8847, 0.0384], ["As", 0.8835, 0.6325, 0.0404], ["Ga", 0.0206, 0.2303, 0.9995], ["Ga", 0.2484, 0.0305, 0.0041], ["Ga", 0.9936, 0.7783, 0.9977], ["Ga", 0.2767, 0.502, 0.9918], ["Ga", 0.4901, 0.2999, 0.9903], ["Ga", 0.7753, 0.0036, 0.9921], ["Ga", 0.5105, 0.7282, 0.0045], ["Ga", 0.7382, 0.5233, 0.9995], ["O", 0.009, 0.5969, 0.6262], ["O", 0.1859, 0.7388, 0.4904], ["O", 0.6872, 0.5485, 0.5601], ["O", 0.428, 0.7485, 0.9564], ["O", 0.1433, 0.1137, 0.4634], ["O", 0.8327, 0.7596, 0.8934], ["O", 0.6216, 0.7388, 0.7268], ["O", 0.5652, 0.2945, 0.9372], ["O", 0.2877, 0.0751, 0.8612], ["O", 0.4852, 0.2531, 0.5489], ["O", 0.9871, 0.5939, 0.8119], ["Sc", 0.7855, 0.2578, 0.6515], ["Sc", 0.2203, 0.3639, 0.7274], ["O", 0.0394, 0.83, 0.6485], ["O", 0.2562, 0.9487, 0.5523], ["Sc", 0.3214, 0.0884, 0.5941], ["O", 0.7372, 0.0884, 0.9449], ["Sc", 0.3777, 0.3641, 0.6461], ["O", 0.8514, 0.2066, 0.7075], ["Sc", 0.1153, 0.0803, 0.5263], ["O", 0.0878, 0.0102, 0.9073], ["O", 0.6039, 0.6336, 0.8911], ["O", 0.8851, 0.375, 0.4737], ["Sc", 0.9798, 0.2032, 0.7524], ["Sc", 0.4705, 0.2706, 0.8784], ["Sc", 0.2341, 0.1278, 0.9213], ["O", 0.0585, 0.7931, 0.8637], ["Sc", 0.6275, 0.3751, 0.5522], ["Sc", 0.6158, 0.0789, 0.5405], ["Sc", 0.352, 0.4889, 0.8165], ["O", 0.6988, 0.9567, 0.7323], ["O", 0.0049, 0.7587, 0.5569], ["Sc", 0.079, 0.3999, 0.6416], ["Sc", 0.482, 0.2549, 0.4874], ["O", 0.6093, 0.1758, 0.86], ["O", 0.4988, 0.4445, 0.8693], ["O", 0.2324, 0.3553, 0.6125], ["O", 0.9005, 0.3305, 0.7861], ["O", 0.7679, 0.8348, 0.5907], ["O", 0.2239, 0.7111, 0.6049], ["Sc", 0.0963, 0.6035, 0.7626], ["Sc", 0.1293, 0.8829, 0.594], ["O", 0.1162, 0.2548, 0.8813], ["O", 0.0661, 0.752, 0.9466], ["O", 0.1841, 0.5012, 0.6797], ["O", 0.8429, 0.1119, 0.788], ["O", 0.9604, 0.5373, 0.7323], ["Sc", 0.1932, 0.1959, 0.8259], ["O", 0.2436, 0.5529, 0.8599], ["Sc", 0.0661, 0.1156, 0.6617], ["O", 0.106, 0.2735, 0.6865], ["Sc", 0.4126, 0.8908, 0.5248], ["O", 0.3129, 0.3097, 0.4855], ["O", 0.9943, 0.2108, 0.5287], ["Sc", 0.8514, 0.4956, 0.7857], ["Sc", 0.6199, 0.5606, 0.8344], ["Sc", 0.8622, 0.8952, 0.5386], ["Sc", 0.6808, 0.7518, 0.9238], ["O", 0.8171, 0.7726, 0.4944], ["Sc", 0.5652, 0.0971, 0.6393], ["Sc", 0.9708, 0.1586, 0.898], ["O", 0.8902, 0.4074, 0.6536], ["O", 0.7152, 0.4959, 0.735], ["Al", 0.584, 0.5912, 0.7341], ["O", 0.6272, 0.2086, 0.6863], ["Sc", 0.0182, 0.7512, 0.492], ["Sc", 0.2263, 0.3991, 0.8951], ["O", 0.1913, 0.0255, 0.6299], ["O", 0.1458, 0.141, 0.9787], ["Sc", 0.9614, 0.871, 0.9139], ["Sc", 0.562, 0.3438, 0.7228], ["Sc", 0.0927, 0.5901, 0.5592], ["O", 0.4911, 0.999, 0.588], ["O", 0.0015, 0.9363, 0.4903], ["O", 0.9386, 0.1875, 0.6266], ["O", 0.2353, 0.1861, 0.5532], ["O", 0.1492, 0.2508, 0.7692], ["Sc", 0.7215, 0.1289, 0.7385], ["Sc", 0.836, 0.5373, 0.691], ["Sc", 0.4148, 0.8801, 0.9207], ["Sc", 0.1401, 0.6687, 0.6608], ["O", 0.4185, 0.196, 0.6334], ["O", 0.4458, 0.4769, 0.5991], ["Al", 0.6044, 0.8611, 0.5982], ["Sc", 0.9034, 0.729, 0.8359], ["O", 0.5988, 0.8763, 0.5388], ["Sc", 0.687, 0.0238, 0.8792], ["Sc", 0.6171, 0.6949, 0.5313], ["O", 0.6671, 0.9303, 0.8273], ["Sc", 0.9891, 0.8639, 0.712], ["O", 0.6645, 0.2342, 0.4951], ["O", 0.533, 0.5158, 0.6876], ["O", 0.7816, 0.0441, 0.5301], ["O", 0.6978, 0.1429, 0.602], ["Sc", 0.8861, 0.7509, 0.6259], ["Sc", 0.3072, 0.3505, 0.5513], ["Sc", 0.8754, 0.1445, 0.5706], ["Sc", 0.5609, 0.4942, 0.9301], ["O", 0.9976, 0.9981, 0.5707], ["Sc", 0.7536, 0.269, 0.9336], ["O", 0.3867, 0.3311, 0.7107], ["O", 0.2061, 0.5273, 0.9406], ["O", 0.6325, 0.2548, 0.7698], ["O", 0.8769, 0.0027, 0.8708], ["Sc", 0.5937, 0.5557, 0.6273], ["O", 0.5074, 0.5513, 0.7818], ["O", 0.6135, 0.9165, 0.6514], ["O", 0.3779, 0.8797, 0.4623], ["O", 0.806, 0.3301, 0.5567], ["O", 0.8987, 0.863, 0.7899], ["O", 0.9985, 0.4404, 0.5679], ["O", 0.8287, 0.2416, 0.8782], ["O", 0.4268, 0.4478, 0.9746], ["O", 0.5921, 0.9003, 0.9119], ["Sc", 0.1822, 0.6834, 0.9012], ["Al", 0.9362, 0.3525, 0.5268], ["Sc", 0.7102, 0.8378, 0.7818], ["O", 0.33, 0.2752, 0.9203], ["O", 0.5395, 0.7154, 0.6011], ["O", 0.6258, 0.6459, 0.469], ["O", 0.7689, 0.6138, 0.6382], ["O", 0.4356, 0.7134, 0.5274], ["O", 0.8345, 0.7984, 0.6862], ["O", 0.3276, 0.0036, 0.9532], ["O", 0.1123, 0.7388, 0.7223], ["O", 0.9321, 0.2469, 0.9516], ["Al", 0.9187, 0.0021, 0.8164], ["O", 0.0226, 0.0322, 0.7145], ["Sc", 0.1714, 0.9378, 0.858], ["O", 0.8759, 0.8819, 0.9723], ["O", 0.7476, 0.6694, 0.8065], ["Sc", 0.3654, 0.6305, 0.5757], ["O", 0.0138, 0.5685, 0.4969], ["O", 0.7334, 0.4371, 0.8297], ["Sc", 0.7519, 0.2647, 0.8214], ["O", 0.319, 0.3254, 0.8369], ["O", 0.6765, 0.3928, 0.6201], ["O", 0.2869, 0.8156, 0.8834], ["O", 0.2367, 0.4999, 0.769], ["Al", 0.6852, 0.8482, 0.6937], ["O", 0.6328, 0.6394, 0.9766], ["O", 0.734, 0.4479, 0.9479], ["O", 0.4913, 0.0604, 0.4934], ["O", 0.069, 0.0508, 0.8183], ["O", 0.2491, 0.5208, 0.5476], ["Sc", 0.8319, 0.4796, 0.5972], ["O", 0.5239, 0.4336, 0.4988]]}, "structure_after_r2scan": {"lattice_angstrom": [[11.336, 0.0, 0.0], [0.0, 11.336, 0.0], [0.0, 0.0, 31.908]], "sites_fractional": [["Ga", 0.0225, 0.0089, 0.4385], ["Ga", 0.2231, 0.2322, 0.4425], ["Ga", 0.9671, 0.4779, 0.4444], ["Ga", 0.2685, 0.7513, 0.4491], ["Ga", 0.4661, 0.9787, 0.4429], ["Ga", 0.7599, 0.262, 0.4543], ["Ga", 0.53, 0.5129, 0.4499], ["Ga", 0.7308, 0.7335, 0.4458], ["As", 0.1143, 0.3746, 0.401], ["As", 0.3702, 0.1263, 0.3984], ["As", 0.1322, 0.8636, 0.3984], ["As", 0.3788, 0.614, 0.4051], ["As", 0.6326, 0.3731, 0.4026], ["As", 0.8685, 0.1246, 0.4048], ["As", 0.6212, 0.8761, 0.4028], ["As", 0.8663, 0.6224, 0.3994], ["Ga", 0.9935, 0.2466, 0.3566], ["Ga", 0.2484, 0.997, 0.354], ["Ga", 0.9987, 0.7474, 0.355], ["Ga", 0.2488, 0.4989, 0.3576], ["Ga", 0.5024, 0.2512, 0.3561], ["Ga", 0.7478, 0.0, 0.3573], ["Ga", 0.4971, 0.746, 0.3579], ["Ga", 0.7471, 0.4965, 0.3542], ["As", 0.125, 0.125, 0.3109], ["As", 0.375, 0.375, 0.3109], ["As", 0.125, 0.625, 0.3109], ["As", 0.375, 0.875, 0.3109], ["As", 0.625, 0.125, 0.3109], ["As", 0.875, 0.375, 0.3109], ["As", 0.625, 0.625, 0.3109], ["As", 0.875, 0.875, 0.3109], ["Ga", 0.0, 0.0, 0.2665], ["Ga", 0.25, 0.25, 0.2665], ["Ga", 0.0, 0.5, 0.2665], ["Ga", 0.25, 0.75, 0.2665], ["Ga", 0.5, 0.0, 0.2665], ["Ga", 0.75, 0.25, 0.2665], ["Ga", 0.5, 0.5, 0.2665], ["Ga", 0.75, 0.75, 0.2665], ["As", 0.125, 0.375, 0.2221], ["As", 0.375, 0.125, 0.2221], ["As", 0.125, 0.875, 0.2221], ["As", 0.375, 0.625, 0.2221], ["As", 0.625, 0.375, 0.2221], ["As", 0.875, 0.125, 0.2221], ["As", 0.625, 0.875, 0.2221], ["As", 0.875, 0.625, 0.2221], ["Ga", 0.0, 0.25, 0.1776], ["Ga", 0.25, 0.0, 0.1776], ["Ga", 0.0, 0.75, 0.1776], ["Ga", 0.25, 0.5, 0.1776], ["Ga", 0.5, 0.25, 0.1776], ["Ga", 0.75, 0.0, 0.1776], ["Ga", 0.5, 0.75, 0.1776], ["Ga", 0.75, 0.5, 0.1776], ["As", 0.125, 0.125, 0.1332], ["As", 0.375, 0.375, 0.1332], ["As", 0.125, 0.625, 0.1332], ["As", 0.375, 0.875, 0.1332], ["As", 0.625, 0.125, 0.1332], ["As", 0.875, 0.375, 0.1332], ["As", 0.625, 0.625, 0.1332], ["As", 0.875, 0.875, 0.1332], ["Ga", 0.0006, 0.9996, 0.0894], ["Ga", 0.2485, 0.2556, 0.0865], ["Ga", 0.004, 0.4981, 0.086], ["Ga", 0.2487, 0.7517, 0.0894], ["Ga", 0.503, 0.0028, 0.0868], ["Ga", 0.7497, 0.2503, 0.0887], ["Ga", 0.4984, 0.4977, 0.0889], ["Ga", 0.7504, 0.7512, 0.087], ["As", 0.126, 0.3764, 0.0374], ["As", 0.3873, 0.1427, 0.0417], ["As", 0.1299, 0.8802, 0.0443], ["As", 0.3638, 0.619, 0.0459], ["As", 0.6251, 0.3745, 0.0441], ["As", 0.8742, 0.1222, 0.0455], ["As", 0.6267, 0.8776, 0.0411], ["As", 0.8797, 0.6266, 0.0412], ["Ga", 0.0116, 0.2221, 0.9983], ["Ga", 0.2443, 0.026, 0.0048], ["Ga", 0.9907, 0.7727, 0.0001], ["Ga", 0.2686, 0.4927, 0.9913], ["Ga", 0.4822, 0.2888, 0.991], ["Ga", 0.7675, 0.9944, 0.9961], ["Ga", 0.5094, 0.7227, 0.0066], ["Ga", 0.7336, 0.5164, 0.0002], ["O", 0.9813, 0.5836, 0.6469], ["O", 0.1761, 0.7135, 0.4931], ["O", 0.671, 0.5325, 0.5621], ["O", 0.4511, 0.7593, 0.9552], ["O", 0.1322, 0.1109, 0.4628], ["O", 0.8089, 0.7527, 0.8992], ["O", 0.6026, 0.7246, 0.7287], ["O", 0.5546, 0.2799, 0.9378], ["O", 0.2614, 0.0651, 0.8603], ["O", 0.468, 0.2574, 0.5488], ["O", 0.9628, 0.5855, 0.8166], ["Sc", 0.7649, 0.2389, 0.6522], ["Sc", 0.1772, 0.3616, 0.7272], ["O", 0.0227, 0.817, 0.6538], ["O", 0.2328, 0.9336, 0.5549], ["Sc", 0.2934, 0.0844, 0.5956], ["O", 0.7155, 0.0745, 0.9497], ["Sc", 0.3287, 0.3505, 0.648], ["O", 0.8313, 0.2015, 0.7114], ["Sc", 0.1019, 0.0642, 0.5254], ["O", 0.0713, 0.0042, 0.9096], ["O", 0.5866, 0.6189, 0.8939], ["O", 0.8799, 0.3641, 0.4758], ["Sc", 0.954, 0.1777, 0.7592], ["Sc", 0.4521, 0.2604, 0.8791], ["Sc", 0.2151, 0.1211, 0.9218], ["O", 0.0347, 0.7845, 0.8656], ["Sc", 0.6221, 0.3568, 0.5519], ["Sc", 0.6039, 0.058, 0.5424], ["Sc", 0.3412, 0.478, 0.8155], ["O", 0.6585, 0.9479, 0.7352], ["O", 0.0036, 0.7481, 0.5523], ["Sc", 0.0678, 0.3942, 0.6346], ["Sc", 0.4754, 0.246, 0.4874], ["O", 0.5789, 0.1586, 0.8568], ["O", 0.4832, 0.4321, 0.871], ["O", 0.2059, 0.3227, 0.6052], ["O", 0.8858, 0.3059, 0.7957], ["O", 0.7665, 0.8059, 0.5945], ["O", 0.2068, 0.7029, 0.6103], ["Sc", 0.0857, 0.5929, 0.7713], ["Sc", 0.1095, 0.869, 0.5965], ["O", 0.1009, 0.2508, 0.8811], ["O", 0.0551, 0.7424, 0.9482], ["O", 0.1906, 0.4828, 0.6702], ["O", 0.8087, 0.0996, 0.7891], ["O", 0.9901, 0.4818, 0.7376], ["Sc", 0.1731, 0.1906, 0.8257], ["O", 0.2265, 0.5462, 0.8575], ["Sc", 0.0421, 0.1037, 0.665], ["O", 0.0932, 0.2673, 0.6798], ["Sc", 0.3945, 0.8834, 0.5324], ["O", 0.3082, 0.3071, 0.4831], ["O", 0.9878, 0.2037, 0.5332], ["Sc", 0.8474, 0.471, 0.79], ["Sc", 0.6053, 0.547, 0.8371], ["Sc", 0.8562, 0.8722, 0.5422], ["Sc", 0.6457, 0.7488, 0.9249], ["O", 0.8203, 0.7666, 0.4917], ["Sc", 0.5373, 0.0844, 0.6363], ["Sc", 0.9555, 0.1454, 0.8921], ["O", 0.8812, 0.379, 0.6497], ["O", 0.7426, 0.5123, 0.7397], ["Al", 0.5953, 0.5723, 0.739], ["O", 0.6044, 0.1869, 0.6855], ["Sc", 0.007, 0.7517, 0.4855], ["Sc", 0.2132, 0.3925, 0.8939], ["O", 0.1634, 0.0173, 0.6311], ["O", 0.1404, 0.1356, 0.9811], ["Sc", 0.9417, 0.8618, 0.9177], ["Sc", 0.5184, 0.3165, 0.721], ["Sc", 0.0983, 0.5897, 0.5436], ["O", 0.4573, 0.0027, 0.584], ["O", 0.999, 0.931, 0.4889], ["O", 0.9015, 0.1433, 0.6303], ["O", 0.2314, 0.1667, 0.5462], ["O", 0.1233, 0.2393, 0.7689], ["Sc", 0.6949, 0.12, 0.7384], ["Sc", 0.8629, 0.505, 0.6927], ["Sc", 0.3974, 0.8796, 0.9181], ["Sc", 0.1281, 0.6587, 0.6666], ["O", 0.3924, 0.1831, 0.6364], ["O", 0.4206, 0.4686, 0.6129], ["Al", 0.6098, 0.8239, 0.6021], ["Sc", 0.8754, 0.721, 0.8402], ["O", 0.5857, 0.8544, 0.5465], ["Sc", 0.6752, 0.0261, 0.8825], ["Sc", 0.585, 0.6696, 0.5338], ["O", 0.7039, 0.9296, 0.8284], ["Sc", 0.97, 0.8546, 0.72], ["O", 0.6586, 0.2255, 0.4981], ["O", 0.5426, 0.4823, 0.6968], ["O", 0.7694, 0.0198, 0.5322], ["O", 0.6706, 0.1329, 0.5987], ["Sc", 0.8683, 0.734, 0.6384], ["Sc", 0.2957, 0.3335, 0.5482], ["Sc", 0.8608, 0.1281, 0.5703], ["Sc", 0.5534, 0.4788, 0.9317], ["O", 0.9821, 0.9829, 0.57], ["Sc", 0.745, 0.2537, 0.9381], ["O", 0.3465, 0.3175, 0.7125], ["O", 0.2005, 0.5217, 0.9399], ["O", 0.6079, 0.2492, 0.769], ["O", 0.8628, 0.9886, 0.877], ["Sc", 0.5807, 0.528, 0.6354], ["O", 0.5032, 0.5347, 0.7841], ["O", 0.5962, 0.9014, 0.6503], ["O", 0.3685, 0.8686, 0.468], ["O", 0.8019, 0.3192, 0.5595], ["O", 0.8866, 0.8487, 0.788], ["O", 0.9884, 0.4509, 0.5678], ["O", 0.7925, 0.2099, 0.8806], ["O", 0.419, 0.4369, 0.976], ["O", 0.5686, 0.8986, 0.9029], ["Sc", 0.161, 0.6752, 0.9003], ["Al", 0.9306, 0.3458, 0.5297], ["Sc", 0.6965, 0.8253, 0.7816], ["O", 0.3133, 0.268, 0.9209], ["O", 0.5312, 0.6887, 0.6069], ["O", 0.6133, 0.6429, 0.4707], ["O", 0.7552, 0.5892, 0.6465], ["O", 0.4114, 0.7038, 0.5355], ["O", 0.8119, 0.8026, 0.6929], ["O", 0.3168, 0.0004, 0.9527], ["O", 0.0896, 0.7214, 0.7282], ["O", 0.9242, 0.2296, 0.9495], ["Al", 0.8675, 0.9838, 0.8199], ["O", 0.0051, 0.0224, 0.7198], ["Sc", 0.1417, 0.9322, 0.8584], ["O", 0.8768, 0.8814, 0.9778], ["O", 0.7207, 0.6684, 0.8119], ["Sc", 0.3499, 0.6177, 0.5861], ["O", 0.0061, 0.5615, 0.4907], ["O", 0.7204, 0.4243, 0.8323], ["Sc", 0.7224, 0.2508, 0.8222], ["O", 0.3023, 0.3165, 0.8374], ["O", 0.6621, 0.3748, 0.62], ["O", 0.2628, 0.8104, 0.8849], ["O", 0.2281, 0.4945, 0.7687], ["Al", 0.6574, 0.8398, 0.6964], ["O", 0.6267, 0.6291, 0.9789], ["O", 0.7263, 0.4333, 0.9501], ["O", 0.484, 0.0529, 0.4945], ["O", 0.0258, 0.0543, 0.8232], ["O", 0.2494, 0.5094, 0.5504], ["Sc", 0.8137, 0.4706, 0.5985], ["O", 0.5228, 0.4268, 0.4982]]}, "definitions": "The barrier for holes is the channel's valence edge less the insulator's, and that for electrons is the insulator's conduction edge less the channel's. By our own rule, the glass's valence edge passes over one filled level for every 20 anions, which in oxides usually puts it 0.2 to 0.7 eV under the highest, and with nitrogen can put it further. Its conduction edge passes over up to as many empty levels that are spread over fewer than ten atoms.", "run_times": ["r²SCAN and HSE06 on the channel's crystal in our DFT code (8 atoms): 46 s on 16 vCPUs (Intel Xeon).", "melt, quench and vibrations of the glass with PET-MAD, 6 runs (105 atoms): 1,690 to 1,758 s each on 4 vCPUs (AMD EPYC).", "r²SCAN relaxation of the glass in our DFT code, 6 runs (105 atoms): 90 to 302 s each on 16 vCPUs (AMD EPYC, Intel Xeon).", "levels of the glass in our DFT code, once with HSE06 and twice with dielectric-dependent PBE0, 6 runs (105 atoms): 228 to 776 s each on 16 vCPUs (AMD EPYC, Intel Xeon).", "melt and quench of the insulator on the channel with PET-MAD, 10 runs (235 atoms): 627 to 3,655 s each on 16 vCPUs (AMD EPYC, Intel Xeon).", "r²SCAN relaxation of the stack in our DFT code, 10 runs (235 atoms): 264 to 605 s each on 16 vCPUs (Intel Xeon)."]}